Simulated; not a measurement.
{"formula": "Nd(IO3)3", "space_group": "P2_1/c", "property": "elastic stiffness", "method": {"name": "r²SCAN, from the stresses under strains of about 1% with the atoms relaxed, at 0 K", "program": "our DFT code", "known_error": "In our tests of r²SCAN on semiconductors and insulators without moments, the bulk modulus was typically 6% from the measured one (167 crystals), and the shear modulus 4%, mostly too high (57)."}, "notes": ["The constants are the independent ones, in Voigt's notation, with x along a and y in the plane of a and b.", "The first three moduli are a polycrystal's, as Hill's means of Reuss's and Voigt's bounds, and they give the sound speeds and the Debye temperature. The hydrostatic bulk modulus is a single crystal's, in the limit of zero pressure. The minimum conductivity is Cahill's estimate of what vibrations alone would carry in the same solid fully disordered, at high temperature, and isn't the crystal's.", "An elastically stable crystal can still have unstable vibrations.", "With 4f held in the core, any softening from those electrons' order or their response to a strain is left out. In our tests on 19 such crystals of trivalent lanthanides, eight of them elements, the bulk modulus was typically 4% from the measured one.", "The values leave out spin–orbit coupling.", "The remaining notes are on the crystal's structure and ground state.", "Nd is calculated as trivalent, with its 4f electrons held in the core, so their moment and levels are left out. Its PAW file is pslibrary's, regenerated with an added f projector that was set by agreement with VASP.", "The gap in r²SCAN is usually too narrow, but the 4f levels that are left out, above all Pr's and Tb's, can really lie inside a wide gap, and make the real one narrower still.", "The ground state's values with spin–orbit coupling are our DFT code's without it, plus the changes that VASP finds in r²SCAN, since our DFT code can't add it with our PAW files that hold 4f electrons in the core."], "values": {"bulk_modulus_GPa": 37.0, "shear_modulus_GPa": 24.6, "young_modulus_GPa": 60.5, "poisson_ratio": 0.23, "elastically_stable": true, "elastic_constants_GPa": {"C11": 101, "C12": 21.5, "C13": 19.1, "C22": 51.9, "C23": 22.0, "C33": 65.0, "C44": 26.8, "C55": 33.2, "C66": 18.2, "C15": 7.0, "C25": 0.9, "C35": 1.4, "C46": 4.3}, "density_g_per_cm3": 5.5, "hydrostatic_bulk_modulus_GPa": 35.8, "bulk_modulus_bounds_GPa": [35.8, 38.1], "shear_modulus_bounds_GPa": [23.3, 26.0], "universal_anisotropy_index": 0.65, "bulk_over_shear_modulus": 1.5, "young_moduli_along_x_y_z_GPa": [89.1, 42.1, 54.6], "linear_compressibilities_along_x_y_z_per_TPa": [5.47, 13.0, 9.4], "longitudinal_sound_speed_km_per_s": 3.56, "transverse_sound_speed_km_per_s": 2.12, "mean_sound_speed_km_per_s": 2.34, "debye_temperature_K": 280, "minimum_lattice_thermal_conductivity_W_per_m_K": 0.7}, "measured": ["Measured on Nd(IO3)3 (phase not stated): density 5.44 g/cm³ (calculated X-ray density)."], "structure": {"cell": {"a": 8.866, "b": 5.947, "c": 16.839, "beta": 114.56}, "sites": [["Nd", "4e", 0.1396, 0.2313, 0.0996], ["I", "4e", 0.0703, 0.1863, 0.3507], ["I", "4e", 0.3591, 0.6393, 0.5225], ["I", "4e", 0.4168, 0.5916, 0.801], ["O", "4e", 0.0609, 0.0528, 0.703], ["O", "4e", 0.0931, 0.0894, 0.458], ["O", "4e", 0.0952, 0.609, 0.67], ["O", "4e", 0.1349, 0.5975, 0.4911], ["O", "4e", 0.3338, 0.5892, 0.8829], ["O", "4e", 0.3428, 0.1834, 0.2548], ["O", "4e", 0.3595, 0.0859, 0.9471], ["O", "4e", 0.3702, 0.5003, 0.1329], ["O", "4e", 0.4028, 0.0304, 0.1194]], "relaxed_in": "r²SCAN", "starting_structure": "a calculated one from the Materials Project"}, "ground_state": {"method": "r²SCAN", "program": "our DFT code", "energy_above_hull_meV_per_atom": 0, "magnetic_order_without_4f_moments": "none"}, "run_times": {"this_property": ["Our DFT code, r²SCAN relaxation in a fixed cell for the elastic constants, 9 runs (52 atoms, 24 k-points): from 68 s (5 steps) to 2.4 min (8 steps) on 16 vCPUs (Intel Xeon), summing to 16 min."]}}